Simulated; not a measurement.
{"formula": "Tl3Se2F", "space_group": "C2/c", "property": "relaxed structure and formation energy", "method": {"name": "r²SCAN+rVV10", "program": "our DFT code", "known_error": "On layered crystals in our tests, it missed measured formation enthalpies by 0.08 eV per atom and volumes by 1.9% on average. Its competing phases and elements may have used any of our builds. Put on one zero, their energies agreed within 0.13 meV per atom in nine of ten, but about one magnetic run in fifty ended in another state."}, "notes": ["A learned potential took the relaxation's first steps, and DFT finished it. No distortion of lower symmetry was looked for, except any that an order of spins or orbitals brings, so the crystal may be unstable against one.", "The values with spin–orbit coupling rest on a further run, with no atom moved. All the others leave it out. In our tests on six compounds, our DFT code and VASP differed by 0.01 eV per atom on average in the coupling's effect on the formation energy.", "The hull is built from a list of measured and predicted phases of these elements, in the same method. Most of those were relaxed by a learned potential and then loosely by DFT, which in a few left the potential's cell as it was.", "Without spin–orbit coupling, which lowers free atoms of Tl, Pb, Bi and Po, the cohesive energy is too high.", "A label such as Tl1 counts that element's sites, in the structure's order.", "The formation energy is relative to hcp Tl, trigonal Se and F₂ molecules.", "Our list of phases has no other structure of this formula, so none was compared.", "Without spin–orbit coupling, a narrow gap in r²SCAN+rVV10 of a compound of Sb, Te, Hg or Tl can be too wide as well as too narrow."], "values": {"formation_energy_eV_per_atom": -0.839, "energy_above_hull_meV_per_atom": 38, "cohesive_energy_eV_per_atom": 3.06, "band_gap_eV": 0.77, "gap_is_direct": false, "least_direct_gap_eV": 0.79, "density_g_per_cm3": 8.56, "volume_Å3_per_atom": 25.54, "magnetic_order": "none", "formation_energy_with_spin_orbit_eV_per_atom": -0.781, "band_gap_with_spin_orbit_eV": 0.74, "least_direct_gap_with_spin_orbit_eV": 0.74, "dimensions_of_bonding": 2, "is_polar": false, "nearest_neighbours_Å": {"Tl–F": 2.45, "Tl–Se": 2.71}, "neighbours": {"Tl1": "1 F at 2.45 Å and 4 Se (2 at 2.71 and 2 at 2.76 Å)", "Tl2": "2 F at 2.54 and 2.86 Å (94° apart) and 3 Se (1 at 3.18, 1 at 3.30 and 1 at 3.38 Å) [1 more Se at 3.62 Å]", "Se": "5 Tl (2 at 2.71 to 2.76 and 3 at 3.18 to 3.38 Å, the nearest two 88° apart)", "F": "5 Tl (1 at 2.45, 2 at 2.54 and 2 at 2.86 Å)"}, "shortest_distances_of_other_pairs_Å": {"Tl–Tl": 3.5}, "lowest_mixture_of_other_formulas": [{"formula": "TlSe", "space_group": "I4/mcm", "share_of_atoms": 0.667, "formation_energy_eV_per_atom": -0.371, "structure_is_from": "the Materials Project"}, {"formula": "TlF", "space_group": "Pbcm", "share_of_atoms": 0.333, "formation_energy_eV_per_atom": -1.889, "structure_is_from": "the Materials Project"}], "energy_above_that_mixture_meV_per_atom": 38}, "structure": {"cell": {"a": 12.233, "b": 6.973, "c": 7.477, "beta": 106.07}, "sites": [["Tl", "4e", 0, 0.056, 0.25], ["Tl", "8f", 0.1436, 0.415, 0.0071], ["Se", "8f", 0.1439, 0.139, 0.597], ["F", "4e", 0, 0.4067, 0.25]], "relaxed_in": "r²SCAN+rVV10", "before_relaxation": {"source": "a calculated one from the Alexandria database", "space_group": "C2/c", "cell": {"a": 12.744, "b": 7.212, "c": 7.615, "beta": 106.44}, "sites": [["Tl", "4e", 0, 0.0556, 0.25], ["Tl", "8f", 0.1469, 0.4308, 0.0093], ["Se", "8f", 0.1405, 0.1331, 0.5941], ["F", "4e", 0, 0.4082, 0.25]]}}, "notes_on_the_results": {"notes": ["Through its 4 Se and 1 F, Tl1 shares edges with 6 Tl, and corners with 8 Tl (Tl–F/Se–Tl 91 to 159°). Through its 3 Se and 2 F, Tl2 shares edges with 6 Tl, and corners with 8 Tl (Tl–F/Se–Tl 91 to 178°).", "The strongest bonds, judged by their lengths, form layers, and the shortest contact between those is Tl–Se at 3.30 Å.", "The relaxed crystal is itself among the listed phases, one from Alexandria.", "No moments survive from a start with parallel spins.", "The band gap is indirect, from a point near k = (0, 0.55, 0) to a point near k = (0, 0.5, 0). At their nearest, the two edges' k-points lie 0.05 Å⁻¹ apart. The least direct gap lies at a point near k = (0, 0.5, 0). Here k is in the reciprocal axes of the conventional cell."]}, "run_times": {"relaxation_and_ground_state": ["The learned potential PET-MAD, first guess at the structure, which DFT may not use (12 atoms): 18 s on 4 vCPUs (Intel Xeon).", "Our DFT code, r²SCAN+rVV10 single point (12 atoms, 36 k-points, spin-polarised): 3 s on one H100 GPU.", "Our DFT code, r²SCAN+rVV10 single point (12 atoms, 48 k-points): 20 s on 4 vCPUs (Intel Xeon Platinum 8259CL).", "Our DFT code, r²SCAN+rVV10 relaxation, 2 runs (12 atoms): 11 s (135 k-points, 2 steps) and 28 s (36 k-points, 10 steps) on 16 vCPUs (Intel Xeon).", "Our DFT code, r²SCAN+rVV10 relaxation (12 atoms, 72 k-points, 6 steps): 29 s on 4 vCPUs (AMD EPYC 9R45).", "Our DFT code, r²SCAN+rVV10 single point with band energies (12 atoms, 72 k-points, bands at 116 k-points): 22 s on 4 vCPUs (AMD EPYC 9R45).", "Our DFT code, r²SCAN+rVV10 single point with band energies (12 atoms, 72 k-points, bands at 10 k-points): 3 s on one H100 GPU.", "Our DFT code, r²SCAN+rVV10+SOC single point with band energies (12 atoms, 48 k-points, bands at 12 k-points): 90 s on 4 vCPUs (Intel Xeon Platinum 8124M).", "Together these used 22 vCPU-minutes and 5 s of an H100."]}}